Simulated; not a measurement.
{"formula": "W3Fe3N", "space_group": "Fd-3m", "property": "magnetic ground state among collinear orders", "method": {"name": "r²SCAN", "program": "dft", "known_error": "On metals of V to Ni other than oxides and halides in our tests, it told rightly whether a magnet has a net moment or is an antiferromagnet in 82 of 96, made strong magnets' net moments 14% too large on average, and gave moments to 13 of 22 that have no magnetic order. Its competing phases and elements may have used one too. Put on one zero, their energies agreed within 0.13 meV per atom in nine of ten, but about one magnetic run in fifty ended in another state."}, "notes": ["The moments are spins alone, and a site's is that within a sphere whose radius is about 0.4 of its atom's shortest bond.", "A label such as Fe1 counts that element's sites, in the structure's order.", "The values with spin–orbit coupling rest on a further run, with no atom moved and the spins started along c. All the others leave it out.", "The polarisation is averaged over about 0.1 eV.", "Moments that are too large can reverse the polarisation's sign, as they do in iron.", "In our tests r²SCAN made most magnetic metals' net moments too large, a few by over half. A weak moment can be several times too large, and even a large one may not be real.", "r²SCAN puts the magnetic metals Cr, Fe and Co too low in energy beside many of their compounds, so this crystal's energy above the hull may be too high."], "caution": "Some of these results are doubtful; see the notes after them.", "values": {"magnetic_order": "ferromagnetic", "kind_of_order_is_decided_in_this_method": true, "net_moment_μB_per_formula_unit": 8.04, "magnetisation_T": 1.09, "site_moments_μB": {"W": 0.04, "Fe1": 2.57, "Fe2": 2.69, "N": 0.03}, "spin_polarisation_at_fermi_level_percent": 1, "with_spin_orbit": {"sizes_of_spin_moments_μB": {"Fe": 2.64}, "net_spin_moment_μB_per_formula_unit": 7.99}, "without_it_on_the_same_k_points": {"sizes_of_spin_moments_μB": {"Fe": {"from": 2.61, "to": 2.71}}, "net_spin_moment_μB_per_formula_unit": 8.21}, "list_of_orders": [{"order": "parallel spins", "energy_meV_per_magnetic_atom": 0}, {"order": "spins opposed in half of the Fe1–Fe2 pairs at 2.40 Å, 2/3 of the Fe1–Fe1 pairs at 3.93 Å and none of the Fe2–Fe2 pairs at 4.05 Å", "energy_meV_per_magnetic_atom": 91}, {"order": "spins opposed in half of the Fe1–Fe2 pairs at 2.40 Å, 2/3 of the Fe1–Fe1 pairs at 3.93 Å and all of the Fe2–Fe2 pairs at 4.05 Å", "energy_meV_per_magnetic_atom": 95}, {"order": "spins opposed in all of the Fe1–Fe2 pairs at 2.40 Å, none of the Fe1–Fe1 pairs at 3.93 Å and none of the Fe2–Fe2 pairs at 4.05 Å", "energy_meV_per_magnetic_atom": 154}]}, "measured": ["Measured: saturation moment per atom 0.326 μB (eta-6 carbide type, polycrystal, 5 K, SQUID magnetometry)."], "structure": {"origin_choice": 2, "cell": {"a": 11.128}, "sites": [["W", "48f", 0.4282, 0.125, 0.125], ["Fe", "16c", 0, 0, 0], ["Fe", "32e", 0.2069, 0.2069, 0.2069], ["N", "16d", 0.5, 0.5, 0.5]], "relaxed_in": "r²SCAN", "starting_structure": "a calculated one from the Materials Project"}, "ground_state": {"method": "r²SCAN", "program": "dft", "energy_above_hull_meV_per_atom": 92}, "notes_on_the_results": {"notes": ["By their coarse meshes of k-points, the list's energies can be several meV off.", "This is the lowest state found from 11 collinear starts. The list's distances and energies, per Fe, are from rougher runs with fewer k-points, on the structure relaxed from parallel spins. With the two compared states relaxed and with the full k-points, the best other state lies 75 meV per Fe higher. The list leaves out further states, from +96 up."]}}